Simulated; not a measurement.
{"formula": "La8Ge5Se", "space_group": "I-4", "property": "a calculation that gave no result", "of": {"calculation": "the spins' linear response", "settings": {"transition": "Curie", "functional": "r2SCAN"}}, "method": {"name": "the spins' linear response, for the crystal as relaxed in r²SCAN", "program": "dft"}, "caution": "The crystal's structure or ground state is in some doubt; see the notes after the results.", "structure": {"cell": {"a": 9.348, "c": 9.355}, "sites": [["La", "8g", 0.067, 0.3144, 0.9378], ["La", "8g", 0.0703, 0.181, 0.3089], ["Ge", "2a", 0, 0, 0], ["Ge", "8g", 0.1263, 0.248, 0.6244], ["Se", "2c", 0, 0.5, 0.25]], "relaxed_in": "r²SCAN", "starting_structure": "a calculated one from the Alexandria database"}, "ground_state": {"method": "r²SCAN", "program": "dft", "energy_above_hull_meV_per_atom": 27, "magnetic_order": "ferromagnetic", "kind_of_order_is_decided_in_this_method": false}, "notes_on_the_results": {"notes": ["The calculation in r²SCAN gave no ordering temperature. In this calculation the moments die, so there is nothing to couple.", "The remaining notes are on the crystal's structure and ground state.", "The magnetic order is undecided, since the lowest states are too close to rank with confidence. DFT often gives a metal weak moments that the real one lacks, so this one's may not be real."]}, "run_times": {"this_calculation": ["r²SCAN single point (14 atoms, 32 k-points, spin-polarised, light settings): 45 s on 4 vCPUs (AMD EPYC)."]}}